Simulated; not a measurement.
{"formula": "Rb5SmO4", "space_group": "Pmmn", "property": "Bader charges", "method": {"name": "r²SCAN+rVV10, with Bader's analysis of the density", "program": "our DFT code", "known_error": "In our tests on ten compounds of lanthanides with 4f in the core, our DFT code's charge on the lanthanide was 0.03 to 0.08 e higher than VASP's, and no other element's differed by more."}, "notes": ["A Bader charge is not an oxidation state: in a salt it's usually smaller, and in an alloy it also counts how the atoms share the space.", "Our own script averages the atoms' charges, and gives any maximum of the density on a bond between two like atoms of a non-metal or metalloid to those atoms.", "The remaining notes are on the crystal's structure and ground state.", "Sm is calculated as trivalent, with its 4f electrons held in the core, so their moment and levels are left out. Its PAW file is pslibrary's, regenerated with an added f projector that was set by agreement with VASP.", "Sm's empty 4f level may really lie below the conduction band, and narrow the gap.", "The gap in r²SCAN+rVV10 is typically 20 to 30% too narrow, by our tests."], "values": {"mean_charges_e": {"Rb": 0.79, "Sm": 1.93, "O": -1.47}, "mean_basin_volumes_Å3": {"Rb": 27.6, "Sm": 20.6, "O": 21.5}}, "structure": {"origin_choice": 2, "cell": {"a": 8.519, "b": 8.985, "c": 6.56}, "sites": [["Rb", "2a", 0.25, 0.25, 0.1707], ["Rb", "8g", 0.0143, 0.5608, 0.2594], ["Sm", "2b", 0.25, 0.75, 0.7848], ["O", "4e", 0.25, 0.5406, 0.9668], ["O", "4f", 0.5287, 0.25, 0.393]], "relaxed_in": "r²SCAN+rVV10", "starting_structure": "a calculated one from the Alexandria database"}, "ground_state": {"method": "r²SCAN+rVV10", "program": "our DFT code", "energy_above_hull_meV_per_atom": 28, "magnetic_order_without_4f_moments": "none"}, "notes_on_the_results": {"notes": ["The basins leave out 3% of the cell, where the density is under 0.001 electrons per bohr³."]}, "run_times": {"this_property": ["Our DFT code, r²SCAN+rVV10 single point with Bader charges (20 atoms, 72 k-points): 14 s on 16 vCPUs (Intel Xeon)."]}}